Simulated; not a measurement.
{"formula": "C16H13NO5S2Se", "space_group": "P2_1", "property": "effective masses", "method": {"name": "r²SCAN+rVV10 without spin–orbit coupling or phonons, as the bare bands' conductivity masses, averaged over each edge's carriers at 300 K", "program": "The DFT code and BoltzTraP2 26.3.1"}, "notes": ["A carrier's mass is the harmonic mean over directions.", "The distance to the next band is the least at one k-point, among the states within 0.1 eV of the edge.", "A density-of-states mass gives the effective density of states at 300 K, and can lie under the conductivity mass where a band isn't parabolic.", "Values are capped at 50 mₑ. A heavier mass is only rough, and the interpolation's noise can make it far too light.", "Coordinates of k are in the reciprocal axes of the conventional cell.", "The remaining notes are on the crystal's structure and ground state.", "In a crystal of molecules, the gap in r²SCAN+rVV10 was typically 35 to 45% narrower than by G₀W₀ in our tests."], "caution": "Some of these results are doubtful; see the notes after them.", "values": {"electron_mass_mₑ": 8.8, "electron_masses_by_direction_mₑ": {"along a": 3.5, "along b": 21, "normal to the ab plane": "over 50"}, "electron_density_of_states_mass_mₑ": 6.9, "effective_density_of_conduction_states_at_300_K_per_cm3": 4.5e+20, "conduction_bottom_at": "Γ", "distance_to_the_next_conduction_band_eV": 0.0, "hole_mass_mₑ": 26, "hole_masses_by_direction_mₑ": {"along b": 14, "normal to the bc plane": 31, "along c": "over 50"}, "hole_density_of_states_mass_mₑ": 11, "effective_density_of_valence_states_at_300_K_per_cm3": 9.6e+20, "valence_top_at": "zone-boundary point k = (0.5, 0, 0)", "distance_to_the_next_valence_band_eV": 0.0}, "structure": {"cell": {"a": 4.518, "b": 18.282, "c": 9.379, "beta": 94.14}, "sites": [["C", "2a", 0.0143, 0, 0.4852], ["C", "2a", 0.0885, 0.891, 0.345], ["C", "2a", 0.1276, 0.4123, 0.7592], ["C", "2a", 0.1348, 0.2599, 0.4125], ["C", "2a", 0.1593, 0.9344, 0.465], ["C", "2a", 0.1823, 0.0427, 0.9785], ["C", "2a", 0.2023, 0.5218, 0.6192], ["C", "2a", 0.2714, 0.4787, 0.7411], ["C", "2a", 0.3024, 0.3797, 0.2546], ["C", "2a", 0.3714, 0.3087, 0.2145], ["C", "2a", 0.3895, 0.4385, 0.1733], ["C", "2a", 0.3787, 0.9924, 0.0316], ["C", "2a", 0.393, 0.8557, 0.9887], ["C", "2a", 0.4208, 0.0778, 0.2172], ["C", "2a", 0.4645, 0.9274, 0.9509], ["C", "2a", 0.4717, 0.797, 0.9067], ["H", "2a", 0.0812, 0.7845, 0.6179], ["H", "2a", 0.0666, 0.0343, 0.5776], ["H", "2a", 0.0629, 0.0411, 0.875], ["H", "2a", 0.1053, 0.2063, 0.4598], ["H", "2a", 0.2343, 0.2292, 0.7657], ["H", "2a", 0.1812, 0.3779, 0.8509], ["H", "2a", 0.2033, 0.8396, 0.3325], ["H", "2a", 0.1822, 0.3901, 0.348], ["H", "2a", 0.2608, 0.2942, 0.4903], ["H", "2a", 0.2758, 0.8452, 0.0832], ["H", "2a", 0.3295, 0.9166, 0.5447], ["H", "2a", 0.3436, 0.4939, 0.2068], ["H", "2a", 0.4158, 0.7418, 0.9378], ["O", "2a", 0.044, 0.2381, 0.8129], ["O", "2a", 0.0906, 0.6341, 0.3416], ["O", "2a", 0.3001, 0.6471, 0.1102], ["O", "2a", 0.2971, 0.2485, 0.2887], ["O", "2a", 0.4514, 0.7303, 0.3025], ["N", "2a", 0.4907, 0.5123, 0.8328], ["Se", "2a", 0.1399, 0.1237, 0.0948], ["S", "2a", 0.2129, 0.6833, 0.2392], ["S", "2a", 0.4075, 0.6027, 0.622]], "relaxed_in": "r²SCAN+rVV10", "starting_structure": "a measured one from the Crystallography Open Database"}, "ground_state": {"method": "r²SCAN+rVV10", "program": "dft", "energy_above_hull_meV_per_atom": 249, "magnetic_order": "none"}, "notes_on_the_results": {"notes": ["Electrons, whose edge lies at Γ: 3.54 mₑ along a, 21.0 along b and 85 normal to the ab plane, with a harmonic mean of 8.78. Their density-of-states mass, with all bands and valleys, is 6.87 mₑ. At the edge's own wavevector, the next band lies 0.04 eV higher. Among the states within 0.1 eV of the edge, that vertical distance falls to zero.", "Holes, whose edge lies at the zone-boundary point k = (0.5, 0, 0): 13.6 mₑ along b, 31.2 normal to the bc plane and 91 along c, with a harmonic mean of 25.8. Their density-of-states mass, with all bands and valleys, is 11.3 mₑ. At the edge's own wavevector, the next band lies 0.06 eV lower. Among the states within 0.1 eV of the edge, that vertical distance falls to zero.", "A check of the slopes at some points suggests that the interpolation makes the holes about 8% too heavy."], "on_the_method": {"known_error": "We have no test on crystals of molecules or on bands as narrow as its electrons' and holes', whose masses depend strongly on the functional, and whose real carriers often hop as small polarons."}}, "run_times": {"this_property": ["r²SCAN+rVV10 single point with band energies, 6 runs (76 atoms, 12 k-points): from 21 s (bands at 12 k-points) to 2.9 min (bands at 320 k-points) on 16 vCPUs, summing to 9.3 min.", "BoltzTraP2, band interpolation and Boltzmann transport (76 atoms, 6 bands, 149 irreducible k-points): 3 s on 4 vCPUs (Intel Xeon).", "Together these used 2.5 vCPU-hours."]}}